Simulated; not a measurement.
{"material": "amorphous B₄₅Si₃₂Zr₂₃ oxynitride with 20% N", "family": "silicate glasses and oxynitrides", "design": {"base": "B", "second": "Si", "second_percent": 32, "third": "Zr", "third_percent": 23, "fourth": null, "fourth_percent": 0, "nitrogen": 20}, "nominal_atomic_percent": {"B": 17.22, "N": 12.35, "O": 49.39, "Si": 12.24, "Zr": 8.8}, "method": "One cell of this glass, which learned potentials quenched from the melt and DFT then relaxed. One cell's values scatter about the glass's. Springs kept the hot anions from pairing. So fast a quench leaves more disorder than a real glass has, and the composition may really crystallise or unmix. VASP then calculated the cells in r²SCAN+rVV10 at one k-point, without spin. A cell counts as relaxed if no force is over 0.15 eV/Å. A learned potential proposes how the ions follow a strain or a field, and directions in which it slides are pinned. That can leave one cell's modulus a fifth too high. The moduli are Voigt's averages, an upper bound. Neighbours are counted within 1.32 times the cation's usual distance to its three nearest anions, and their means are over the cations. The mean bond length averages each kind of bond's median. The formation energy is from the elements' crystals and molecules, whose runs had their own cutoff and k-meshes, with no correction. The electrons' responses are plain r²SCAN's. The spectrum is of independent electrons on a finer mesh, with the empty bands raised by HSE06's shift. Tauc's line is fitted where α is 30,000 to 200,000 per cm, and no gap is given where it ends well below the cells' lowest transitions. The index is at 633 nm, from ε∞ in a finite field, with that spectrum's dispersion.", "check_against_measurements": {"summary": "Against measurements on dense films and bulk glasses of oxides and oxynitrides, this method's mean error, and its root-mean-square error in a change, were: density 1% low and 5% (45 cases); Young's modulus 18% low and 21% (29 cases); index 1% high and 3% (34 cases); dielectric constant κ 3% low and 37% (76 cases); Tauc gap 13% low and 23% (31 cases, and 1 with no value). Over amorphous materials of all sorts, they were 1% high and 2% for 50 bond lengths, and 1% high and 13% for 53 coordination numbers. No formation energy or thermal conductivity was compared.", "properties": {"density": {"bar": "met", "least_change_taken_as_resolved": "12%"}, "Young's modulus": {"bar": "missed, with an error in a change of 21% (23% among films), against a bar of 11% and 64% for predicting no change", "least_change_taken_as_resolved": "26%"}, "refractive index": {"bar": "missed, with an error in a change of 4.1% among films, against a bar of 3.5% and 19% for predicting no change", "least_change_taken_as_resolved": "7%"}, "dielectric constant κ": {"bar": "missed, with an error in a change of 37% (45% among films), against a bar of 15% and 90% for predicting no change", "least_change_taken_as_resolved": "57%"}, "Tauc gap": {"bar": "missed, with an error in a change of 23%, against a bar of 9% and 39% for predicting no change", "least_change_taken_as_resolved": "26%"}, "mean bond length": {"bar": "missed, with an error in a change of 2.7% among films, against a bar of 2% and 22% for predicting no change", "least_change_taken_as_resolved": "4%"}, "mean coordination number": {"bar": "missed, with an error in a change of 13% (15% among films), against a bar of 10% and 69% for predicting no change", "least_change_taken_as_resolved": "17%"}}}, "atoms_in_the_cell": {"B": 17, "N": 13, "O": 50, "Si": 13, "Zr": 9}, "density_g_per_cm3": 2.99, "youngs_modulus_gpa": 64.634, "mean_coordination": 4.026, "mean_bond_length_angstrom": 1.727, "formation_energy_ev_per_atom": -2.499, "bulk_modulus_gpa": 45.658, "shear_modulus_gpa": 25.566, "failures": [], "structure_from_the_learned_potential": {"cubic_cell_side_angstrom": 10.922, "positions_angstrom": {"B": [[9.777, 9.389, 1.621], [10.722, 9.194, 3.901], [9.767, 8.267, 7.895], [10.261, 0.474, 3.042], [6.691, 4.09, 5.349], [9.023, 4.654, 2.44], [4.445, 4.371, 9.301], [8.726, 2.214, 2.655], [10.712, 6.678, 9.661], [6.444, 3.403, 7.856], [7.15, 9.276, 1.619], [2.208, 6.917, 2.069], [2.628, 9.338, 8.596], [2.967, 10.801, 2.144], [5.403, 2.711, 3.301], [9.89, 7.494, 5.697], [6.498, 3.358, 10.256]], "N": [[6.64, 8.153, 2.306], [7.7, 2.628, 7.916], [3.236, 8.134, 8.257], [5.614, 3.548, 9.067], [3.649, 10.316, 3.358], [4.535, 0.549, 5.891], [6.025, 3.709, 4.143], [8.644, 6.008, 2.267], [10.253, 3.498, 6.33], [10.108, 1.927, 3.029], [3.077, 8.429, 5.416], [9.718, 1.195, 7.794], [6.022, 4.153, 6.671]], "O": [[3.741, 4.694, 10.401], [1.936, 5.125, 5.845], [8.286, 3.528, 2.48], [1.456, 3.214, 3.61], [4.657, 6.672, 6.292], [6.316, 2.319, 0.152], [10.376, 10.738, 1.778], [1.809, 6.738, 0.797], [4.042, 5.233, 8.231], [4.325, 7.603, 10.856], [6.168, 10.164, 1.151], [4.669, 3.349, 2.313], [5.935, 5.67, 1.957], [10.694, 8.741, 0.662], [7.893, 1.195, 2.444], [2.698, 10.588, 7.829], [1.916, 0.688, 2.001], [2.112, 1.936, 6.857], [10.439, 4.557, 2.483], [1.219, 9.211, 3.442], [1.735, 9.563, 9.619], [10.653, 8.391, 5.076], [9.909, 8.551, 2.813], [0.568, 0.954, 10.093], [9.103, 7.845, 6.786], [7.233, 0.116, 6.879], [8.417, 9.603, 1.17], [10.282, 10.58, 4.102], [0.601, 2.948, 0.849], [1.29, 6.49, 3.047], [7.964, 4.592, 5.247], [7.651, 0.19, 9.435], [6.141, 10.115, 4.648], [3.307, 7.52, 2.575], [5.41, 1.375, 3.325], [8.95, 4.938, 7.786], [10.487, 9.398, 7.958], [9.681, 7.421, 8.994], [4.07, 5.468, 3.844], [9.984, 6.152, 5.429], [9.203, 1.833, 0.132], [10.125, 6.041, 10.73], [1.021, 6.573, 9.206], [3.194, 10.034, 0.992], [6.459, 6.351, 8.252], [7.38, 6.974, 0.106], [7.501, 4.281, 10.381], [10.421, 3.278, 9.227], [5.381, 9.11, 7.012], [1.915, 10.867, 5.387]], "Si": [[4.077, 8.159, 6.779], [2.957, 0.587, 6.476], [5.199, 4.73, 3.005], [7.194, 6.674, 1.696], [4.911, 0.17, 4.203], [0.315, 3.075, 2.469], [10.607, 2.349, 10.557], [5.922, 10.41, 6.25], [8.009, 0.926, 8.065], [9.459, 3.011, 7.86], [2.428, 9.632, 4.427], [5.377, 5.607, 7.311], [9.267, 4.89, 6.172]], "Zr": [[10.528, 6.742, 1.711], [0.441, 0.178, 8.15], [7.986, 5.958, 9.486], [2.965, 6.542, 9.85], [7.503, 0.797, 0.464], [1.149, 10.331, 0.499], [1.22, 3.351, 5.599], [4.706, 8.587, 1.509], [2.688, 6.493, 4.645]]}}, "structure_relaxed_by_dft": {"cubic_cell_side_angstrom": 10.932, "positions_angstrom": {"B": [[9.782, 9.399, 1.616], [10.728, 9.201, 3.906], [9.767, 8.287, 7.91], [10.276, 0.478, 3.039], [6.691, 4.08, 5.357], [9.027, 4.662, 2.449], [4.453, 4.373, 9.314], [8.734, 2.22, 2.667], [10.716, 6.693, 9.676], [6.455, 3.414, 7.866], [7.157, 9.287, 1.631], [2.215, 6.924, 2.063], [2.64, 9.339, 8.606], [2.979, 10.831, 2.145], [5.405, 2.702, 3.3], [9.892, 7.506, 5.705], [6.52, 3.374, 10.271]], "N": [[6.649, 8.158, 2.301], [7.714, 2.638, 7.923], [3.252, 8.136, 8.259], [5.634, 3.568, 9.085], [3.66, 10.317, 3.353], [4.543, 0.528, 5.89], [6.021, 3.696, 4.148], [8.654, 6.016, 2.276], [10.271, 3.508, 6.342], [10.121, 1.931, 3.031], [3.085, 8.439, 5.415], [9.727, 1.211, 7.811], [6.022, 4.157, 6.677]], "O": [[3.73, 4.694, 10.405], [1.926, 5.137, 5.853], [8.291, 3.534, 2.491], [1.464, 3.225, 3.617], [4.647, 6.671, 6.283], [6.337, 2.328, 0.158], [10.39, 10.748, 1.774], [1.813, 6.763, 0.788], [4.05, 5.236, 8.238], [4.312, 7.611, 10.872], [6.167, 10.182, 1.17], [4.674, 3.35, 2.304], [5.947, 5.668, 1.969], [10.702, 8.738, 0.653], [7.902, 1.195, 2.452], [2.694, 10.583, 7.825], [1.907, 0.687, 2.018], [2.111, 1.93, 6.871], [10.448, 4.557, 2.497], [1.224, 9.209, 3.448], [1.76, 9.562, 9.641], [10.665, 8.396, 5.082], [9.913, 8.559, 2.814], [0.547, 0.94, 10.112], [9.105, 7.862, 6.797], [7.236, 0.122, 6.894], [8.425, 9.61, 1.168], [10.29, 10.588, 4.102], [0.61, 2.954, 0.852], [1.291, 6.48, 3.035], [7.967, 4.577, 5.26], [7.664, 0.193, 9.45], [6.163, 10.12, 4.646], [3.307, 7.536, 2.583], [5.404, 1.367, 3.324], [8.956, 4.941, 7.799], [10.493, 9.413, 7.978], [9.681, 7.435, 9.008], [4.066, 5.46, 3.849], [9.972, 6.161, 5.435], [9.208, 1.848, 0.147], [10.138, 6.053, 10.748], [1.013, 6.58, 9.203], [3.217, 10.073, 0.98], [6.453, 6.369, 8.243], [7.383, 6.973, 0.109], [7.533, 4.292, 10.394], [10.443, 3.286, 9.242], [5.402, 9.1, 7.002], [1.928, 10.889, 5.375]], "Si": [[4.082, 8.164, 6.778], [2.964, 0.581, 6.482], [5.2, 4.725, 3.01], [7.201, 6.676, 1.703], [4.924, 0.155, 4.199], [0.321, 3.078, 2.473], [10.617, 2.348, 10.572], [5.94, 10.41, 6.252], [8.019, 0.938, 8.076], [9.474, 3.022, 7.873], [2.436, 9.641, 4.424], [5.372, 5.613, 7.306], [9.274, 4.888, 6.177]], "Zr": [[10.538, 6.744, 1.722], [0.437, 0.186, 8.159], [7.979, 5.975, 9.48], [2.958, 6.552, 9.85], [7.508, 0.8, 0.471], [1.159, 10.325, 0.506], [1.228, 3.348, 5.612], [4.703, 8.608, 1.511], [2.686, 6.5, 4.647]]}}, "run_times": ["melt and quench on the learned potential PET-MAD-S 1.6 (with VASP's single points, to correct its pressure), 6 runs (97 to 102 atoms): 5,375 to 7,012 s each on 4 vCPUs (AMD EPYC).", "r²SCAN+rVV10 relaxation in VASP, 6 runs (97 to 102 atoms): 197 to 880 s each on 16 vCPUs (AMD EPYC, Intel Xeon).", "r²SCAN response to a field in VASP, 4 runs (97 to 102 atoms): 792 to 2,006 s each on 16 vCPUs (AMD EPYC, Intel Xeon).", "r²SCAN+rVV10 force constants in VASP, 4 runs (97 to 102 atoms): 418 to 543 s each on 16 vCPUs (AMD EPYC, Intel Xeon).", "r²SCAN+rVV10 elastic constants in VASP, 4 runs (97 to 102 atoms): 931 to 1,855 s each on 16 vCPUs (AMD EPYC).", "HSE06 levels in VASP, 4 runs (97 to 102 atoms): 125 to 190 s each on 16 vCPUs (AMD EPYC).", "r²SCAN optical spectrum in VASP, 4 runs (97 to 102 atoms): 391 to 637 s each on 16 vCPUs (AMD EPYC, Intel Xeon).", "r²SCAN response to a field in VASP (again, by damped steps, as the Born charges had missed their sum rule) (99 atoms): 1,594 s on 16 vCPUs (AMD EPYC).", "r²SCAN+rVV10 elastic constants in VASP, with no result, 2 runs: 604 to 648 s each on 16 vCPUs (Intel Xeon)."]}